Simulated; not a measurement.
{"formula": "Hf6RhAl2", "space_group": "P-62m", "property": "electric field gradients and quadrupole couplings", "method": {"name": "r²SCAN", "program": "dft", "known_error": "In our tests on 74 crystals, 83 quadrupole couplings of various elements lay typically 10% from the measured ones, and within 25% four times in five, though small ones can be far off."}, "notes": ["The gradients are for atoms at rest. Vzz is the tensor's principal value of largest size. A coupling is the size of eQVzz/h, for the isotope's tabulated quadrupole moment Q (Stone, IAEA, INDC(NDS)-0833, 2021). A site's number counts its element's sites in the structure's order.", "Spin–orbit coupling is left out, which can move the gradients at and beside Hf. In our tests it moved some heavy elements' by next to nothing, and Bi's in Bi₂Se₃ by over half."], "caution": "Some of these results are doubtful; see the notes after them.", "values": {"sites": {"Hf1": {"Vzz_1e21_V_per_m2": -21.5, "asymmetry": 0.53, "isotope": "177Hf", "quadrupole_coupling_size_MHz": 1755, "highest_NQR_line_MHz": 365}, "Hf2": {"Vzz_1e21_V_per_m2": 5.35, "asymmetry": 0.23, "isotope": "177Hf", "quadrupole_coupling_size_MHz": 436, "highest_NQR_line_MHz": 92.9}, "Rh": {"Vzz_1e21_V_per_m2": 19.0, "asymmetry": 0.0}, "Al": {"Vzz_1e21_V_per_m2": 3.21, "asymmetry": 0.0, "Vzz_axis": "along c", "isotope": "27Al", "quadrupole_coupling_size_MHz": 11.4, "highest_NQR_line_MHz": 3.41}}}, "structure": {"cell": {"a": 7.921, "c": 3.3}, "sites": [["Hf", "3f", 0.3991, 0, 0], ["Hf", "3g", 0.7379, 0, 0.5], ["Rh", "1a", 0, 0, 0], ["Al", "2d", "1/3", "2/3", 0.5]], "relaxed_in": "r²SCAN", "starting_structure": "a calculated one from the Alexandria database"}, "ground_state": {"method": "r²SCAN", "program": "dft", "energy_above_hull_meV_per_atom": 0, "magnetic_order": "none"}, "notes_on_the_results": {"notes": ["By Löwdin's projections, Al's p orbital along the axis of Vzz holds 0.71 electrons, and the two across it 0.92 each on average. These counts move charge from anions to cations, so they compare only between sites with like neighbours, and to about 0.03 electron. In our tests such counts followed large changes of a gradient, but not always those of about 10%.", "At Hf1, Hf2 and Rh, a coarser mesh of k-points may change the gradient by up to a quarter, or by 0.04 × 10²¹ V/m² where it is small."]}, "run_times": {"this_property": ["r²SCAN single point with electric field gradients (9 atoms, 3,025 k-points): 33 s on 16 vCPUs (AMD EPYC).", "r²SCAN single point with electric field gradients (9 atoms, 1,216 k-points): 45 s on 4 vCPUs (AMD EPYC).", "r²SCAN single point (9 atoms, 735 k-points): 55 s on 4 vCPUs (AMD EPYC).", "Together these used 15 vCPU-minutes."]}}